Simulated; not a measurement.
{"formula": "BaCaZnSe3", "space_group": "Cmcm", "property": "spin–orbit splittings at the band edges", "method": {"name": "r²SCAN with spin–orbit coupling", "program": "dft", "known_error": "In our tests on 11 semiconductors with no atom heavier than tellurium, r²SCAN's split-off energies were typically 5% under the measured ones (in Carrier and Wei, arXiv:cond-mat/0403409), while its gaps are usually too narrow, and its spin splittings have had only one test against measurement (Sakano et al., arXiv:1205.3005)."}, "notes": ["The bands, and so the gap, were made self-consistent with spin–orbit coupling, with no atom moved.", "The crystal has an inversion, which with time reversal keeps every level twofold, so no band's spins are split.", "Coordinates of k are in the reciprocal axes of the conventional cell.", "The remaining notes are on the crystal's structure and ground state.", "The gap in r²SCAN+rVV10 is typically 20 to 30% too narrow, by our tests."], "caution": "Some of these results are doubtful; see the notes after them.", "values": {"r²SCAN_gap_without_the_coupling_eV": 2.23, "r²SCAN_gap_with_the_coupling_eV": 2.12, "valence_top_at": "Γ", "conduction_bottom_at": "zone-boundary point k = (0, 1, 0)", "valence_spin_splitting_meV": 0, "valence_spin_splitting_coefficient_α_eV_Å": 0, "conduction_spin_splitting_meV": 0, "conduction_spin_splitting_coefficient_α_eV_Å": 0}, "structure": {"cell": {"a": 4.223, "b": 14.039, "c": 10.925}, "sites": [["Ba", "4c", 0, 0.2533, 0.25], ["Ca", "4a", 0, 0, 0], ["Zn", "4c", 0, 0.5368, 0.25], ["Se", "4c", 0, 0.9331, 0.25], ["Se", "8f", 0, 0.3629, 0.5689]], "relaxed_in": "r²SCAN+rVV10", "starting_structure": "a calculated one from the Open Quantum Materials Database"}, "ground_state": {"method": "r²SCAN+rVV10", "program": "dft", "energy_above_hull_meV_per_atom": 16, "magnetic_order": "none"}, "notes_on_the_results": {"notes": ["Without the coupling, the valence edge at Γ has three levels within 136 meV. With it, the second pair of levels there lies 78 meV lower than the first, and the third 357 meV lower. The closest fit to one threefold level has a split-off energy of 302 meV. That doesn't count as a value, since without the coupling another level lies only 153 meV beyond them, and may be among those pairs.", "Without the coupling, the conduction edge isn't a threefold level that lies clear of the other bands, so it gets no split-off energy."]}, "run_times": {"this_property": ["r²SCAN single point, 2 runs (12 atoms): 15 s (48 k-points) and 28 s (144 k-points) on 4 vCPUs (AMD EPYC).", "r²SCAN single point with band energies (12 atoms, 48 k-points, bands at 52 k-points): 14 s on 16 vCPUs (AMD EPYC).", "r²SCAN single point with band energies (12 atoms, 48 k-points, bands at 8 k-points): 18 s on 4 vCPUs (AMD EPYC).", "r²SCAN+SOC single point with band energies (12 atoms, 48 k-points, with a search for the band edges over many further k-points): 20 s on 16 vCPUs (AMD EPYC).", "Together these used 13 vCPU-minutes."]}}